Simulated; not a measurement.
{"formula": "RbVO2(SeO4)·3H2O", "space_group": "P2_1", "property": "surface energy and band edges", "of": {"face": "(1 0 0)", "termination": "O (out of OSe), with H (out of OH) at 0.26 Å, O (out of OH) at 0.61 Å, O at 0.70 Å, Se (out of OSe) at 0.91 Å and H at 1.07 Å beneath it as cut"}, "method": {"name": "r²SCAN on a slab, with HSE06 for the band edges that are marked so", "program": "dft", "known_error": "In our tests on ten faces, ionisation energies were on average 0.4 eV off in HSE06 and 0.8 in r²SCAN, and up to 1.1 and 1.7 too low (MgO), and seven faces' affinities 0.3 and 0.4 eV off on average, and up to 0.9 and 1.2; the surface energy is untested."}, "notes": ["The band edges are the crystal's own, and leave out the face's states in the gap.", "The cut isn't flat, but goes round some atoms.", "The cut breaks 2.9 Rb–O (2.97 Å) and 2.9 V–O (1.99 Å) bonds per nm², besides 5.9 H···O (1.83 to 1.85 Å) hydrogen bonds, for the two new faces together.", "The slab is bare and stoichiometric. A learned potential (PET-OMat) chose its cut and starting positions, from which r²SCAN relaxed it, with its middle held. A reconstruction may have been missed.", "The remaining notes are on the crystal's structure and ground state.", "In a chromate or an alkali metal's vanadate, the gap in r²SCAN can be too wide, as four were by 15 to 23% in our tests."], "caution": "Some of these results are doubtful; see the notes after them.", "structure": {"cell": {"a": 6.376, "b": 9.924, "c": 6.855, "beta": 108.15}, "sites": [["Rb", "2a", 0.1795, 0.0012, 0.1766], ["V", "2a", 0.1239, 0.3469, 0.3886], ["H", "2a", 0.0258, 0.114, 0.6453], ["H", "2a", 0.1872, 0.6162, 0.2774], ["H", "2a", 0.2771, 0.5522, 0.6913], ["H", "2a", 0.3201, 0.4205, 0.8134], ["H", "2a", 0.3925, 0.6782, 0.0878], ["H", "2a", 0.4739, 0.203, 0.6876], ["Se", "2a", 0.4188, 0.8511, 0.7336], ["O", "2a", 0.047, 0.297, 0.1531], ["O", "2a", 0.066, 0.5594, 0.294], ["O", "2a", 0.1655, 0.8778, 0.5705], ["O", "2a", 0.1863, 0.2073, 0.5236], ["O", "2a", 0.2191, 0.4607, 0.6898], ["O", "2a", 0.3773, 0.7112, 0.2157], ["O", "2a", 0.4313, 0.401, 0.415], ["O", "2a", 0.4525, 0.6916, 0.7909], ["O", "2a", 0.4686, 0.9469, 0.9338]], "relaxed_in": "r²SCAN", "starting_structure": "a calculated one from the Materials Project", "slab": {"atoms": 108, "thickness_A": 18.2, "surface_cell": {"a": 6.85, "b": 9.92, "gamma": 90.0}}}, "values": {"surface_energy_J_per_m2": 0.3, "ionisation_energy_eV": 7.82, "electron_affinity_eV": 4.57, "ionisation_energy_hse06_eV": 8.68, "electron_affinity_hse06_eV": 4.08, "gap_at_face_eV": 3.08, "filled_surface_states_above_valence_top_eV": 0.17, "tensile_surface_stress_averaged_over_directions_N_per_m": 0.4, "outer_atoms_move_out_from_slab_middle_A": {"O": 0.07}}, "ground_state": {"method": "r²SCAN", "program": "dft", "energy_above_hull_meV_per_atom": 1, "magnetic_order": "none"}, "notes_on_the_results": {"notes": ["Relaxing moves H atoms by up to 2.0 Å, so the values are of a face that has rearranged, and may no longer end as it was cut.", "Another cut of this face gives 0.33 J/m²."]}, "run_times": {"this_property": ["The learned potential PET-OMat, first guess at the structure, which DFT may not use (36 atoms): 12 s on 4 vCPUs (AMD EPYC).", "The learned potential PET-OMat, screening and relaxations of candidate slabs, 6 runs: from 1.8 min (at most 128 atoms, 1 face) to 11 min (at most 128 atoms, 12 faces) on 16 vCPUs (AMD EPYC), summing to 29 min.", "r²SCAN relaxation in a fixed cell, 8 runs (6 k-points, cell with vacuum): from 50 s (72 atoms, 9 steps) to 4.0 min (108 atoms, 16 steps) on 16 vCPUs (Intel Xeon), summing to 15 min.", "r²SCAN single point, 22 runs: from 11 s (36 atoms, 36 k-points) to 5.6 min (108 atoms, 72 k-points, cell with vacuum) on 16 vCPUs, summing to 21 min.", "r²SCAN single point with band energies, 4 runs (108 atoms, bands at 14 k-points, cell with vacuum): from 90 s (12 k-points) to 2.2 min (9 k-points) on 16 vCPUs (Intel Xeon), summing to 6.9 min.", "r²SCAN single point with band energies, 2 runs (36 atoms, bands at 1 k-point): 23 s (12 k-points) and 31 s (24 k-points) on 4 vCPUs (Intel Xeon).", "HSE06 single point with band energies (36 atoms, 12 k-points, bands at 1 k-point): 43 s on 16 vCPUs (Intel Xeon).", "HSE06 single point, 4 runs (72 atoms, 4 k-points, cell with vacuum): 64 s to 1.9 min each on 16 vCPUs (Intel Xeon), summing to 5.9 min.", "Together these used 21 vCPU-hours.", "These runs were for 7 cuts of its faces together."]}}